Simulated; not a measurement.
{"formula": "NbCo2Zn", "space_group": "P4/mmm", "property": "magnetic ground state among collinear orders", "method": {"name": "r²SCAN", "program": "dft", "known_error": "On metals of V to Ni other than oxides and halides in our tests, it told rightly whether a magnet has a net moment or is an antiferromagnet in 82 of 96, made strong magnets' net moments 14% too large on average, and gave moments to 13 of 22 that have no magnetic order. Its competing phases and elements may have used any of our builds. Put on one zero, their energies agreed within 0.13 meV per atom in nine of ten, but about one magnetic run in fifty ended in another state."}, "notes": ["The moments are spins alone, and a site's is that within a sphere whose radius is about 0.4 of its atom's shortest bond.", "r²SCAN puts the magnetic metals Cr, Fe and Co too low in energy beside many of their compounds, so one that has been made can seem unstable, most of all where that element is among its competing phases.", "Plain r²SCAN's moments in the antiferromagnetic metals that we tested were about right where the measured ones are large, but 1 to 2 μB too high where those are about 2 μB or less. Plain r²SCAN also gives moments, small or large, to many metals that have no magnetic order."], "caution": "Some of these results are doubtful; see the notes after them.", "structure": {"cell": {"a": 3.023, "c": 5.772}, "sites": [["Nb", "1a", 0, 0, 0], ["Co", "2h", 0.5, 0.5, 0.2578], ["Zn", "1b", 0, 0, 0.5]], "relaxed_in": "r²SCAN", "starting_structure": "a calculated one from the Open Quantum Materials Database"}, "values": {"magnetic_order": "antiferromagnetic", "kind_of_order_is_decided_in_this_method": true, "net_moment_μB_per_formula_unit": 0.0, "site_moments_μB": {"Co": [1.38, -1.38]}, "list_of_orders": [{"order": "the ground state's order (spins opposed in none of the Co–Co pairs at 2.77 Å, none at 2.95 Å and half at 3.02 Å)", "energy_meV_per_magnetic_atom": -37}, {"order": "spins opposed in all of the Co–Co pairs at 2.77 Å, all at 2.95 Å and half at 3.02 Å", "energy_meV_per_magnetic_atom": -32}, {"order": "spins opposed in none of the Co–Co pairs at 2.77 Å, none at 2.95 Å and all at 3.02 Å", "energy_meV_per_magnetic_atom": -25}, {"order": "spins opposed in none of the Co–Co pairs at 2.77 Å, none at 2.95 Å and 3/4 at 3.02 Å", "energy_meV_per_magnetic_atom": -24}, {"order": "parallel spins (1.1 μB on Co)", "energy_meV_per_magnetic_atom": 0}]}, "ground_state": {"method": "r²SCAN", "program": "dft", "energy_above_hull_meV_per_atom": 113}, "notes_on_the_results": {"notes": ["By their coarse meshes of k-points, the list's energies can be several meV off.", "The crystal lies 113 meV per atom above another structure of this formula, one from the Materials Project in space group Fm-3m.", "Spins are parallel out to 2.98 Å, and opposed in half of the Co–Co pairs at 3.02 Å and in half at 4.12 Å. The spins form alternating (100) layers, 3.0 Å apart.", "This is the lowest state found from 14 collinear starts. The list's distances and energies, per Co, are from rougher runs with fewer k-points, on the structure relaxed from parallel spins. With the two compared states relaxed and with the full k-points, this state lies 46 meV per Co below parallel spins. The list leaves out further states, from −20 up.", "In its magnetic order, a distortion strains the crystal by up to 2.1%, which is averaged out in the structure that is given."]}}